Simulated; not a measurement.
{"material": "MgB₂ on β-Ga₂O₃(100)", "family": "contacts to zinc oxide and gallium oxide", "design": {"semiconductor": "beta-Ga2O3", "face": "(100)", "contact": "MgB2"}, "name": "MgB₂ on β-Ga₂O₃(100)", "semiconductor": "beta-Ga2O3", "semiconductor_face": "(100)", "contact": "MgB2", "contact_structure": "relaxed from COD 1000026", "contact_space_group": "P6/mmm", "spin": "none, so any magnetic order is left out", "terminating_element": null, "segregated_element": null, "method": "Periodic cells of alternating semiconductor and contact, each with two interfaces and its own orientation of the contact, which takes the strain. The learned potential PET-MAD chose each cell's endings and arrangement. The DFT code then relaxed all but the semiconductor's middle in r²SCAN (PAW, 480 eV). A barrier joins r²SCAN's Fermi level to the bulk's HSE06 band edges through the electrostatic potential in that middle. It and the interface energy are means of the cell's two interfaces. The interface energy is against the bulk semiconductor and the strained contact, whose strain energy is the learned potential's, at the chemical potentials given, which are in the middle of any range that is left free, and against the pure element for any added atoms. That with no reservoir has each cell at the potentials that favour it least, of those that the two crystals allow. A relaxation has settled once its forces are under 0.12 eV/Å and the next step promises under 0.03 eV, or once they are under 0.35 eV/Å and two steps have gained under 0.03 eV.", "check_against_measurements": {"summary": "This method failed its comparison with measurements on such contacts. Against published electron barriers of 28 contacts on ZnO and β-Ga₂O₃, it was 0.57 eV off (root mean square), and 0.28 eV too low on average. The difference between two contacts was 0.75 eV off, which is worse than the 0.25 eV of predicting none, as it makes barriers vary with the metal far more than measured ones do. Compounds and interface energies are unchecked. That comparison came before the search was made to favour stoichiometric faces, and a rerun of most of its cases was still worse than predicting none. The calculated gaps of ZnO and β-Ga₂O₃ are only 2.50 and 4.19 eV, against a measured 3.35 (as quoted in Allen's thesis, University of Canterbury, 2008) and 4.88 (as quoted by Mock et al., Physical Review B 96, 245205, 2017), so hole barriers are probably too low. So these values are this method's, and aren't known to be a real contact's.", "properties": {}}, "notes": ["every interface is clean and at 0 K; the search lets the outer 3 to 4 Å of each crystal mix, which for a reactive metal can take up most or all of the contact, as that may be only 11 Å thick", "the search is short and can miss the lowest arrangement, and the barriers have no image lowering or band bending", "the k-mesh is shifted to leave out the zone's centre, so states at a band's very edge aren't sampled; a negative barrier means that the Fermi level lies in the band, and its size is rough", "in choosing the cells, any more or less O than a stoichiometric face has was priced at whichever end of the semiconductor's range of chemical potentials favours it least"], "caution": "Some of these results are doubtful; see the notes after them.", "electron_barrier_eV": 0.17, "hole_barrier_eV": 4.02, "hse06_band_gap_eV": 4.19, "interface_energy_J_per_m2": -1.16, "interface_energy_with_no_reservoir_J_per_m2": 0.42, "values_are": "means over the cells", "cells_without_a_result": 0, "barrier_standard_error_eV": 0.17, "barrier_standard_error_is": "from these cells' scatter", "chemical_potentials_against_the_elements_eV": {"Ga": -2.61, "O": -1.74, "Mg": -0.27, "B": -0.14}, "cells": [{"contact_face": "(10-11)", "contact_strains_percent": [3.5, -5.4], "area_angstrom2": 52.9, "formula": "B45Ga51Mg25O85", "electron_barrier_eV": 0.09, "hole_barrier_eV": 4.1, "interface_energy_J_per_m2": -2.13, "rough_electron_barriers_at_the_semiconductors_upper_and_lower_faces_from_the_field_in_its_middle_eV": [0.33, -0.15], "k_mesh": [6, 4, 1], "largest_force_eV_per_angstrom": 0.062, "relaxation_settled": true, "thickest_mixed_layer_angstrom": 2.6, "contact_atoms": 70, "contact_atoms_over_3.6_angstrom_from_the_semiconductors": 31, "structure_from_the_learned_potential": {"lattice_angstrom": [[0.0, 5.808, 0.0], [-9.115, 0.0, 0.0], [-4.492, 2.674, 41.281]], "species": ["B", "B", "B", "B", "Mg", "Mg", "Mg", "Mg", "B", "B", "B", "B", "B", "B", "B", "B", "O", "B", "B", "Mg", "O", "B", "O", "O", "O", "Mg", "Mg", "Mg", "O", "O", "Ga", "O", "O", "O", "O", "Ga", "Ga", "O", "O", "Ga", "Ga", "Ga", "Ga", "O", "O", "O", "O", "O", "O", "Ga", "Ga", "Ga", "Ga", "Ga", "Ga", "O", "O", "O", "O", "O", "O", "O", "O", "O", "O", "O", "O", "Ga", "Ga", "Ga", "Ga", "Ga", "Ga", "O", "O", "O", "O", "O", "O", "Ga", "Ga", "Ga", "Ga", "Ga", "Ga", "O", "O", "O", "O", "O", "O", "O", "O", "O", "O", "O", "O", "Ga", "Ga", "Ga", "Ga", "Ga", "Ga", "O", "O", "O", "O", "O", "O", "Ga", "Ga", "Ga", "Ga", "Ga", "Ga", "O", "O", "O", "O", "O", "O", "O", "O", "O", "O", "O", "O", "Ga", "Ga", "Ga", "Ga", "Ga", "Ga", "O", "O", "O", "O", "O", "O", "Ga", "Ga", "Ga", "Ga", "Ga", "O", "Ga", "O", "O", "O", "O", "O", "O", "O", "Mg", "Mg", "Mg", "Mg", "O", "O", "O", "O", "B", "B", "Ga", "Mg", "Ga", "B", "B", "B", "B", "B", "B", "B", "Mg", "B", "Mg", "Mg", "Mg", "B", "B", "B", "B", "B", "B", "B", "B", "Mg", "Mg", "Mg", "Mg", "B", "B", "B", "B", "B", "B", "B", "B", "Mg", "Mg", "Mg", "Mg", "B", "B", "B", "B"], "cartesian_positions_angstrom": [[-5.285, 1.414, -17.563], [-5.235, 4.298, -17.546], [-0.631, 2.875, -17.564], [-0.622, -0.034, -17.561], [-7.835, 1.416, -17.286], [-7.83, 4.31, -17.148], [-3.294, -0.038, -17.037], [-3.305, 2.88, -17.021], [-5.768, 5.734, -16.971], [-1.208, 1.426, -16.81], [-1.162, 4.332, -16.789], [-5.814, 2.871, -16.78], [-6.261, 0.335, -15.435], [-2.218, 1.444, -15.464], [-6.774, 2.702, -15.434], [-2.093, 4.335, -15.412], [-7.376, 1.263, -15.304], [-2.583, -0.007, -14.599], [-2.586, 2.895, -14.615], [-0.164, 1.502, -14.415], [-5.527, 0.079, -14.342], [-7.225, 3.127, -13.802], [-8.526, 3.076, -13.365], [-3.279, 2.931, -13.399], [-3.107, 5.767, -13.334], [-4.606, 4.412, -13.245], [-4.53, 1.429, -13.185], [-1.048, 4.438, -13.195], [-8.98, 0.118, -13.141], [-6.11, 3.0, -12.931], [-7.295, 0.063, -12.485], [-1.478, 4.225, -11.168], [-4.523, 1.624, -11.126], [-4.506, 4.23, -11.122], [-1.508, 1.694, -11.037], [-6.128, 2.934, -10.887], [-3.002, 2.916, -10.819], [-7.628, 1.58, -10.889], [-7.658, 4.225, -10.852], [-9.099, 2.867, -10.746], [-1.518, 0.044, -10.166], [-4.544, 0.021, -10.114], [-7.608, -0.008, -9.802], [-3.02, 0.024, -9.095], [-5.994, 0.055, -8.998], [-0.098, 0.053, -8.988], [-6.054, 2.905, -8.956], [-3.034, 2.916, -8.925], [-0.021, 2.91, -8.859], [-4.558, 2.932, -7.871], [-7.572, 2.925, -7.867], [-1.538, 2.929, -7.821], [-3.038, 5.754, -7.067], [-0.027, 5.744, -7.029], [-6.049, 5.756, -7.027], [-7.586, 4.572, -7.081], [-4.544, 4.537, -7.005], [-1.54, 4.536, -6.969], [-7.585, 1.34, -6.921], [-4.543, 1.346, -6.912], [-1.539, 1.334, -6.89], [-3.046, 0.153, -5.072], [0.011, 0.151, -5.076], [-6.078, 0.152, -5.073], [-3.038, 2.77, -4.931], [0.0, 2.77, -4.931], [-6.076, 2.77, -4.931], [-1.519, 1.561, -4.864], [-7.596, 1.561, -4.864], [-4.557, 1.561, -4.864], [-3.038, 4.38, -4.054], [0.0, 4.38, -4.054], [-6.076, 4.38, -4.054], [-1.519, 4.423, -3.02], [-7.596, 4.423, -3.02], [-4.557, 4.423, -3.02], [-1.519, 1.426, -2.931], [-7.596, 1.426, -2.931], [-4.557, 1.426, -2.931], [0.0, 1.469, -1.897], [-6.076, 1.469, -1.897], [-3.038, 1.469, -1.897], [-1.519, 4.288, -1.087], [-7.596, 4.288, -1.087], [-4.557, 4.288, -1.087], [0.0, 3.079, -1.02], [-6.076, 3.079, -1.02], [-3.038, 3.079, -1.02], [0.0, 5.69, -0.913], [-6.076, 5.69, -0.913], [-3.038, 5.69, -0.913], [-1.519, 4.504, 0.913], [-7.596, 4.504, 0.913], [-4.557, 4.504, 0.913], [-1.519, 1.308, 1.02], [-7.596, 1.308, 1.02], [-4.557, 1.308, 1.02], [0.0, 0.099, 1.087], [-6.076, 0.099, 1.087], [-3.038, 0.099, 1.087], [-1.519, 2.918, 1.897], [-7.596, 2.918, 1.897], [-4.557, 2.918, 1.897], [0.0, 2.961, 2.931], [-6.076, 2.961, 2.931], [-3.038, 2.961, 2.931], [0.0, 5.772, 3.02], [-6.076, 5.772, 3.02], [-3.038, 5.772, 3.02], [-7.596, 0.006, 4.054], [-4.557, 0.006, 4.054], [-1.519, 0.006, 4.054], [0.0, 2.826, 4.864], [-6.076, 2.826, 4.864], [-3.038, 2.826, 4.864], [-7.596, 1.616, 4.931], [-4.557, 1.616, 4.931], [-1.519, 1.616, 4.931], [-7.579, 4.234, 5.066], [-4.575, 4.234, 5.065], [-1.519, 4.233, 5.064], [-9.102, 3.05, 6.879], [-3.054, 3.049, 6.885], [-6.074, 3.034, 6.926], [-3.05, 5.649, 6.963], [-9.099, 5.653, 6.974], [-6.083, 5.655, 7.061], [-1.518, 4.457, 7.034], [-4.562, 4.445, 7.037], [-7.597, 4.44, 7.041], [-3.083, 1.452, 7.806], [-9.067, 1.46, 7.814], [-6.078, 1.465, 7.924], [-1.519, 1.472, 8.784], [-4.541, 1.445, 8.965], [-7.611, 1.509, 8.97], [-1.511, 4.337, 8.986], [-4.526, 4.338, 9.005], [-7.637, 4.324, 9.013], [-6.08, 4.385, 9.96], [-3.012, 4.283, 10.035], [-0.024, 4.404, 10.059], [-1.531, 1.417, 10.627], [-4.521, 1.488, 10.906], [-2.957, 2.673, 10.953], [-7.629, 1.474, 10.921], [-0.058, 0.218, 10.966], [-6.037, 2.843, 10.996], [-6.128, 0.112, 11.004], [-2.939, 0.053, 11.065], [-0.11, 2.809, 11.08], [-4.611, 1.362, 12.842], [-7.507, 1.652, 12.907], [-5.868, 2.897, 13.008], [-6.145, 0.147, 13.038], [-3.08, 5.862, 13.087], [-0.206, 2.612, 13.086], [-4.605, 4.435, 13.496], [-7.237, 4.407, 13.634], [-1.59, 1.197, 13.858], [-1.485, 4.033, 13.858], [-4.201, 4.291, 14.775], [-7.772, 4.35, 14.794], [-2.232, 2.652, 14.936], [-1.094, 5.483, 15.149], [-7.929, 1.468, 15.619], [-8.377, 3.656, 16.067], [-3.942, 3.24, 16.075], [-3.884, 5.061, 16.151], [-0.562, 2.574, 16.52], [-0.263, 1.172, 17.427], [-0.19, 4.032, 17.452], [-4.763, 2.689, 17.465], [-2.846, 1.181, 17.462], [-4.761, 5.536, 17.486], [-7.184, 5.508, 17.665], [-7.118, 2.655, 17.896], [-2.689, 4.086, 17.884], [-0.763, 5.526, 18.038], [-5.255, 1.199, 18.132], [-0.741, 2.609, 18.237], [-5.298, 4.104, 18.255], [-6.382, 4.105, 19.602], [-6.359, 1.18, 19.562], [-1.804, 5.542, 19.511], [-1.841, 2.608, 19.545], [-8.915, 1.164, 19.9], [-8.928, 4.088, 19.922], [-4.381, 2.634, 19.902], [-4.375, 5.552, 19.911], [-6.963, 5.549, 20.274], [-6.948, 2.629, 20.299], [-2.383, 1.163, 20.236], [-2.369, 4.086, 20.251], [-8.04, 5.537, 21.667], [-8.052, 2.628, 21.681], [-3.465, 1.174, 21.616], [-3.478, 4.092, 21.604], [-1.498, 2.625, 21.974], [-1.495, 5.541, 21.988], [-6.061, 4.09, 22.04], [-6.055, 1.188, 22.042], [-8.63, 1.161, 22.38], [-8.627, 4.092, 22.371], [-4.054, 2.629, 22.337], [-4.071, 5.544, 22.328]]}, "structure_relaxed_in_r2scan": {"lattice_angstrom": [[0.0, 5.808, 0.0], [-9.115, 0.0, 0.0], [-4.507, 2.641, 41.222]], "species": ["B", "B", "B", "B", "Mg", "Mg", "Mg", "Mg", "B", "B", "B", "B", "B", "B", "B", "B", "O", "B", "B", "Mg", "O", "B", "O", "O", "O", "Mg", "Mg", "Mg", "O", "O", "Ga", "O", "O", "O", "O", "Ga", "Ga", "O", "O", "Ga", "Ga", "Ga", "Ga", "O", "O", "O", "O", "O", "O", "Ga", "Ga", "Ga", "Ga", "Ga", "Ga", "O", "O", "O", "O", "O", "O", "O", "O", "O", "O", "O", "O", "Ga", "Ga", "Ga", "Ga", "Ga", "Ga", "O", "O", "O", "O", "O", "O", "Ga", "Ga", "Ga", "Ga", "Ga", "Ga", "O", "O", "O", "O", "O", "O", "O", "O", "O", "O", "O", "O", "Ga", "Ga", "Ga", "Ga", "Ga", "Ga", "O", "O", "O", "O", "O", "O", "Ga", "Ga", "Ga", "Ga", "Ga", "Ga", "O", "O", "O", "O", "O", "O", "O", "O", "O", "O", "O", "O", "Ga", "Ga", "Ga", "Ga", "Ga", "Ga", "O", "O", "O", "O", "O", "O", "Ga", "Ga", "Ga", "Ga", "Ga", "O", "Ga", "O", "O", "O", "O", "O", "O", "O", "Mg", "Mg", "Mg", "Mg", "O", "O", "O", "O", "B", "B", "Ga", "Mg", "Ga", "B", "B", "B", "B", "B", "B", "B", "Mg", "B", "Mg", "Mg", "Mg", "B", "B", "B", "B", "B", "B", "B", "B", "Mg", "Mg", "Mg", "Mg", "B", "B", "B", "B", "B", "B", "B", "B", "Mg", "Mg", "Mg", "Mg", "B", "B", "B", "B"], "cartesian_positions_angstrom": [[-5.306, 1.439, -17.414], [-5.232, 4.323, -17.45], [-0.66, 2.894, -17.506], [-0.654, -0.02, -17.511], [-7.851, 1.441, -17.228], [-7.8, 4.343, -17.058], [-3.336, -0.015, -16.943], [-3.336, 2.904, -16.937], [-5.817, 5.753, -16.927], [-1.268, 1.449, -16.692], [-1.201, 4.352, -16.648], [-5.836, 2.926, -16.771], [-6.329, 0.356, -15.408], [-2.225, 1.462, -15.351], [-6.793, 2.753, -15.393], [-2.101, 4.347, -15.288], [-7.418, 1.333, -15.268], [-2.604, 0.015, -14.476], [-2.606, 2.906, -14.481], [-0.146, 1.496, -14.352], [-5.613, 0.091, -14.287], [-7.198, 3.114, -13.736], [-8.497, 3.066, -13.284], [-3.302, 2.934, -13.248], [-3.178, 5.795, -13.228], [-4.629, 4.429, -13.206], [-4.571, 1.432, -13.131], [-0.91, 4.452, -13.179], [-8.831, 0.12, -13.094], [-6.111, 2.994, -12.845], [-7.144, 0.076, -12.448], [-1.457, 4.235, -11.135], [-4.52, 1.645, -11.045], [-4.503, 4.216, -11.039], [-1.5, 1.696, -10.983], [-6.131, 2.941, -10.836], [-3.0, 2.923, -10.854], [-7.638, 1.627, -10.796], [-7.668, 4.19, -10.761], [-9.1, 2.874, -10.706], [-1.518, 0.044, -10.13], [-4.565, 0.026, -10.097], [-7.595, 0.004, -9.838], [-3.028, 0.027, -9.06], [-6.007, 0.053, -8.948], [-0.081, 0.043, -8.96], [-6.051, 2.909, -8.891], [-3.024, 2.926, -8.909], [-0.029, 2.911, -8.802], [-4.54, 2.939, -7.862], [-7.576, 2.932, -7.848], [-1.549, 2.937, -7.804], [-3.04, 5.756, -7.069], [-0.022, 5.742, -7.03], [-6.052, 5.747, -7.022], [-7.59, 4.558, -6.997], [-4.537, 4.535, -6.956], [-1.543, 4.542, -6.926], [-7.588, 1.34, -6.88], [-4.538, 1.347, -6.88], [-1.542, 1.334, -6.861], [-3.046, 0.164, -5.032], [0.008, 0.16, -5.041], [-6.075, 0.161, -5.039], [-3.038, 2.77, -4.931], [0.0, 2.77, -4.931], [-6.076, 2.77, -4.931], [-1.519, 1.561, -4.864], [-7.596, 1.561, -4.864], [-4.557, 1.561, -4.864], [-3.038, 4.38, -4.054], [0.0, 4.38, -4.054], [-6.076, 4.38, -4.054], [-1.519, 4.423, -3.02], [-7.596, 4.423, -3.02], [-4.557, 4.423, -3.02], [-1.519, 1.426, -2.931], [-7.596, 1.426, -2.931], [-4.557, 1.426, -2.931], [0.0, 1.469, -1.897], [-6.076, 1.469, -1.897], [-3.038, 1.469, -1.897], [-1.519, 4.288, -1.087], [-7.596, 4.288, -1.087], [-4.557, 4.288, -1.087], [0.0, 3.079, -1.02], [-6.076, 3.079, -1.02], [-3.038, 3.079, -1.02], [0.0, 5.69, -0.913], [-6.076, 5.69, -0.913], [-3.038, 5.69, -0.913], [-1.519, 4.504, 0.913], [-7.596, 4.504, 0.913], [-4.557, 4.504, 0.913], [-1.519, 1.308, 1.02], [-7.596, 1.308, 1.02], [-4.557, 1.308, 1.02], [0.0, 0.099, 1.087], [-6.076, 0.099, 1.087], [-3.038, 0.099, 1.087], [-1.519, 2.918, 1.897], [-7.596, 2.918, 1.897], [-4.557, 2.918, 1.897], [0.0, 2.961, 2.931], [-6.076, 2.961, 2.931], [-3.038, 2.961, 2.931], [0.0, 5.772, 3.02], [-6.076, 5.772, 3.02], [-3.038, 5.772, 3.02], [-7.596, 0.006, 4.054], [-4.557, 0.006, 4.054], [-1.519, 0.006, 4.054], [0.0, 2.826, 4.864], [-6.076, 2.826, 4.864], [-3.038, 2.826, 4.864], [-7.596, 1.616, 4.931], [-4.557, 1.616, 4.931], [-1.519, 1.616, 4.931], [-7.581, 4.224, 5.034], [-4.571, 4.225, 5.032], [-1.517, 4.224, 5.032], [-9.103, 3.048, 6.854], [-3.052, 3.049, 6.854], [-6.073, 3.036, 6.891], [-3.046, 5.659, 6.914], [-9.099, 5.656, 6.932], [-6.081, 5.66, 7.005], [-1.518, 4.46, 7.033], [-4.556, 4.451, 7.035], [-7.595, 4.441, 7.042], [-3.078, 1.45, 7.808], [-9.073, 1.452, 7.815], [-6.073, 1.459, 7.914], [-1.52, 1.466, 8.769], [-4.541, 1.44, 8.93], [-7.606, 1.509, 8.932], [-1.519, 4.338, 8.953], [-4.516, 4.349, 8.966], [-7.63, 4.329, 8.979], [-6.068, 4.379, 9.946], [-3.013, 4.292, 10.034], [-0.027, 4.386, 10.036], [-1.531, 1.418, 10.638], [-4.523, 1.48, 10.919], [-2.966, 2.667, 10.894], [-7.621, 1.454, 10.904], [-0.056, 0.212, 10.887], [-6.009, 2.843, 10.95], [-6.111, 0.105, 10.964], [-2.943, 0.062, 11.043], [-0.121, 2.803, 11.033], [-4.624, 1.363, 12.818], [-7.504, 1.643, 12.781], [-5.873, 2.894, 13.016], [-6.16, 0.139, 13.071], [-3.083, 5.893, 13.126], [-0.157, 2.627, 13.086], [-4.611, 4.441, 13.448], [-7.247, 4.36, 13.613], [-1.564, 1.243, 13.77], [-1.429, 4.063, 13.812], [-4.14, 4.345, 14.726], [-7.771, 4.288, 14.79], [-2.222, 2.695, 14.891], [-1.008, 5.529, 15.076], [-7.908, 1.473, 15.623], [-8.38, 3.666, 16.093], [-3.907, 3.301, 16.054], [-3.799, 5.077, 16.104], [-0.66, 2.588, 16.497], [-0.256, 1.164, 17.389], [-0.269, 4.034, 17.418], [-4.696, 2.706, 17.493], [-2.826, 1.195, 17.456], [-4.725, 5.535, 17.51], [-7.187, 5.517, 17.628], [-7.052, 2.662, 17.828], [-2.707, 4.089, 17.879], [-0.826, 5.528, 18.033], [-5.185, 1.209, 18.097], [-0.813, 2.601, 18.201], [-5.237, 4.118, 18.246], [-6.418, 4.106, 19.598], [-6.42, 1.19, 19.57], [-1.843, 5.536, 19.53], [-1.888, 2.604, 19.543], [-8.928, 1.164, 19.853], [-8.945, 4.087, 19.888], [-4.39, 2.634, 19.894], [-4.393, 5.55, 19.898], [-7.009, 5.554, 20.194], [-6.982, 2.642, 20.221], [-2.39, 1.159, 20.263], [-2.38, 4.081, 20.271], [-8.106, 5.536, 21.69], [-8.11, 2.633, 21.707], [-3.503, 1.163, 21.64], [-3.496, 4.081, 21.635], [-1.517, 2.618, 21.975], [-1.512, 5.53, 22.0], [-6.13, 4.084, 22.016], [-6.127, 1.181, 22.009], [-8.58, 1.179, 22.39], [-8.593, 4.092, 22.384], [-4.112, 2.618, 22.363], [-4.116, 5.535, 22.357]]}}, {"contact_face": "(10-11)", "contact_strains_percent": [3.2, -5.1], "area_angstrom2": 52.9, "formula": "B47Ga53Mg25O84", "electron_barrier_eV": -0.07, "hole_barrier_eV": 4.26, "interface_energy_J_per_m2": -0.7, "rough_electron_barriers_at_the_semiconductors_upper_and_lower_faces_from_the_field_in_its_middle_eV": [0.04, -0.19], "k_mesh": [4, 4, 1], "largest_force_eV_per_angstrom": 0.081, "relaxation_settled": true, "thickest_mixed_layer_angstrom": 2.8, "contact_atoms": 72, "contact_atoms_over_3.6_angstrom_from_the_semiconductors": 38, "structure_from_the_learned_potential": {"lattice_angstrom": [[3.038, 5.808, 0.0], [-6.077, 5.808, 0.0], [-2.891, 3.056, 41.197]], "species": ["B", "B", "B", "B", "Mg", "Mg", "Mg", "Mg", "B", "B", "B", "B", "B", "B", "B", "B", "Mg", "Mg", "B", "B", "B", "B", "O", "O", "O", "O", "Ga", "Ga", "Mg", "Mg", "Mg", "O", "O", "O", "O", "O", "O", "O", "O", "Ga", "Ga", "Ga", "Ga", "Ga", "Ga", "O", "O", "O", "O", "O", "O", "Ga", "Ga", "Ga", "Ga", "Ga", "Ga", "O", "O", "O", "O", "O", "O", "O", "O", "O", "O", "O", "O", "Ga", "Ga", "Ga", "Ga", "Ga", "Ga", "O", "O", "O", "O", "O", "O", "Ga", "Ga", "Ga", "Ga", "Ga", "Ga", "O", "O", "O", "O", "O", "O", "O", "O", "O", "O", "O", "O", "Ga", "Ga", "Ga", "Ga", "Ga", "Ga", "O", "O", "O", "O", "O", "O", "Ga", "Ga", "Ga", "Ga", "Ga", "Ga", "O", "O", "O", "O", "O", "O", "O", "O", "O", "O", "O", "O", "Ga", "Ga", "Ga", "Ga", "Ga", "Ga", "O", "O", "O", "O", "O", "O", "Ga", "Ga", "Ga", "Ga", "Ga", "O", "O", "Ga", "O", "O", "O", "O", "Mg", "O", "O", "Ga", "Mg", "O", "O", "O", "B", "Ga", "B", "B", "O", "Mg", "Mg", "Ga", "B", "B", "B", "B", "B", "B", "B", "B", "Mg", "Mg", "Mg", "Mg", "B", "B", "B", "B", "B", "B", "B", "B", "Mg", "Mg", "Mg", "Mg", "B", "B", "B", "B", "B", "B", "B", "B", "Mg", "Mg", "Mg", "Mg", "B", "B", "B", "B"], "cartesian_positions_angstrom": [[-1.23, 9.224, -17.709], [0.264, 3.409, -17.708], [-0.479, 6.319, -17.71], [-5.06, 6.314, -17.672], [-2.061, 2.575, -17.465], [1.762, 5.455, -17.376], [-2.838, 5.561, -17.323], [-3.62, 8.42, -17.128], [0.163, 1.839, -17.014], [-0.593, 4.713, -17.027], [-2.124, 10.514, -16.982], [-1.281, 7.657, -16.969], [-0.839, 1.449, -15.561], [-1.62, 4.453, -15.552], [-3.001, 10.208, -15.493], [-2.121, 7.399, -15.442], [-0.024, 6.249, -15.35], [-3.807, 3.659, -15.299], [-1.353, 2.894, -15.221], [-2.374, 5.827, -14.855], [2.692, 5.846, -14.814], [-2.898, 8.742, -14.695], [-2.817, 5.867, -13.419], [-0.187, 0.18, -13.355], [0.103, 5.985, -13.313], [-3.264, 8.559, -13.258], [-1.468, 7.401, -13.187], [-1.481, 1.627, -13.145], [1.559, 4.358, -13.103], [-1.428, 4.433, -13.092], [-4.529, 6.99, -13.035], [-3.005, 2.88, -12.918], [0.011, 2.946, -12.791], [-1.589, 7.414, -11.179], [-1.517, 1.592, -11.097], [-4.492, 7.378, -11.038], [1.589, 4.249, -11.036], [-1.531, 4.295, -11.037], [-1.568, 10.032, -10.965], [-3.066, 3.035, -10.903], [0.027, 2.917, -10.856], [-3.03, 8.765, -10.749], [-1.524, 5.866, -10.043], [1.526, 5.847, -10.038], [-4.555, 5.807, -9.99], [-0.002, 5.882, -9.055], [-3.02, 5.882, -9.015], [-0.01, 0.082, -9.013], [-3.046, 2.876, -8.991], [0.011, 2.905, -8.971], [-3.039, 8.682, -8.887], [-1.525, 2.92, -7.905], [-1.493, 8.732, -7.854], [1.502, 2.921, -7.84], [-0.003, 5.756, -7.047], [-3.028, 5.75, -7.037], [-3.043, 11.563, -7.037], [-1.514, 4.537, -7.068], [-4.549, 4.552, -7.055], [1.51, 4.553, -7.049], [1.515, 7.157, -6.931], [-1.506, 7.146, -6.916], [-4.563, 7.146, -6.908], [-3.034, 5.957, -5.085], [-0.004, 0.148, -5.084], [0.002, 5.956, -5.085], [-3.038, 8.578, -4.931], [0.0, 2.77, -4.931], [0.0, 8.578, -4.931], [-1.519, 7.369, -4.864], [-4.557, 7.369, -4.864], [-1.519, 1.561, -4.864], [-3.038, 4.38, -4.054], [-3.038, 10.188, -4.054], [0.0, 4.38, -4.054], [-1.519, 4.423, -3.02], [-4.557, 4.423, -3.02], [1.519, 4.423, -3.02], [-1.519, 7.234, -2.931], [-4.557, 7.234, -2.931], [1.519, 7.234, -2.931], [0.0, 7.276, -1.897], [-3.038, 7.276, -1.897], [0.0, 1.469, -1.897], [-1.519, 4.288, -1.087], [-1.519, 10.096, -1.087], [1.519, 4.288, -1.087], [0.0, 3.079, -1.02], [-3.038, 3.079, -1.02], [-3.038, 8.886, -1.02], [0.0, 5.69, -0.913], [-3.038, 5.69, -0.913], [-3.038, 11.498, -0.913], [-1.519, 4.504, 0.913], [-4.557, 4.504, 0.913], [1.519, 4.504, 0.913], [-1.519, 7.116, 1.02], [-4.557, 7.116, 1.02], [1.519, 7.116, 1.02], [0.0, 5.907, 1.087], [-3.038, 5.907, 1.087], [0.0, 0.099, 1.087], [-1.519, 2.918, 1.897], [-1.519, 8.726, 1.897], [1.519, 2.918, 1.897], [0.0, 2.961, 2.931], [-3.038, 2.961, 2.931], [-3.038, 8.769, 2.931], [0.0, 5.772, 3.02], [-3.038, 5.772, 3.02], [-3.038, 11.58, 3.02], [1.519, 5.814, 4.054], [-1.519, 5.814, 4.054], [-4.557, 5.814, 4.054], [0.0, 2.826, 4.864], [0.0, 8.634, 4.864], [-3.038, 8.634, 4.864], [-4.557, 7.424, 4.931], [-1.519, 1.616, 4.931], [-1.519, 7.424, 4.931], [1.516, 4.234, 5.082], [-1.514, 4.233, 5.071], [-1.523, 10.044, 5.077], [-3.05, 8.87, 6.913], [-3.027, 3.049, 6.918], [0.002, 3.039, 6.946], [0.017, 5.658, 7.01], [-3.042, 5.653, 7.014], [-3.057, 11.488, 7.054], [-1.507, 4.452, 7.012], [-4.575, 4.47, 7.016], [1.52, 4.45, 7.053], [-3.054, 7.277, 7.832], [0.029, 7.269, 7.855], [-0.025, 1.473, 7.942], [-1.518, 7.257, 8.889], [-4.537, 7.276, 8.959], [-1.538, 10.143, 8.97], [-1.493, 4.369, 8.97], [1.483, 7.258, 9.032], [1.526, 4.384, 9.082], [-3.032, 4.415, 9.896], [-3.008, 10.174, 10.052], [-0.022, 4.4, 10.048], [-1.549, 7.272, 10.755], [-4.531, 7.428, 10.861], [-0.052, 2.794, 10.954], [-2.946, 8.559, 11.0], [-1.545, 1.566, 10.98], [-0.061, 8.675, 11.05], [-5.942, 5.915, 11.126], [-3.029, 5.855, 11.129], [-0.131, 5.956, 11.171], [-3.364, 4.208, 12.656], [-4.636, 7.552, 12.829], [1.616, 6.852, 12.946], [-5.748, 6.003, 13.126], [-0.036, 5.362, 13.194], [-1.655, 4.209, 13.606], [-0.614, 8.351, 13.73], [1.344, 3.993, 13.732], [-4.414, 8.503, 13.766], [-1.762, 2.365, 14.234], [-1.212, 8.351, 15.007], [-5.096, 5.446, 15.018], [-0.207, 5.8, 15.306], [-2.203, 4.853, 15.403], [1.749, 4.857, 15.47], [-3.41, 7.67, 15.513], [-1.971, 9.716, 15.709], [0.226, 0.969, 15.791], [-1.079, 6.869, 15.811], [-0.938, 2.186, 16.163], [-2.958, 9.376, 17.123], [-2.149, 6.479, 17.135], [2.357, 6.475, 17.204], [-1.406, 3.468, 17.215], [-4.522, 5.638, 17.493], [-0.714, 8.613, 17.507], [0.016, 5.696, 17.579], [0.833, 2.792, 17.643], [-2.256, 4.816, 17.789], [2.182, 4.841, 17.839], [-3.081, 7.755, 17.819], [-1.558, 1.94, 17.914], [-4.09, 7.427, 19.268], [1.216, 4.536, 19.302], [0.429, 7.419, 19.29], [-3.326, 4.517, 19.249], [-1.121, 3.73, 19.671], [-1.886, 6.632, 19.657], [-2.648, 9.534, 19.621], [-0.36, 0.819, 19.658], [1.11, 2.923, 20.011], [0.328, 5.821, 20.006], [-0.433, 8.728, 19.966], [-4.217, 5.814, 19.945], [0.066, 2.6, 21.404], [-0.694, 5.497, 21.413], [-1.458, 8.394, 21.376], [-5.26, 5.487, 21.351], [-3.031, 4.7, 21.73], [-3.79, 7.606, 21.743], [1.512, 4.715, 21.775], [0.76, 7.603, 21.753], [-0.835, 3.899, 22.129], [-1.583, 6.781, 22.105], [-2.352, 9.683, 22.063], [-0.069, 0.993, 22.076]]}, "structure_relaxed_in_r2scan": {"lattice_angstrom": [[3.038, 5.808, 0.0], [-6.077, 5.808, 0.0], [-2.855, 3.096, 41.236]], "species": ["B", "B", "B", "B", "Mg", "Mg", "Mg", "Mg", "B", "B", "B", "B", "B", "B", "B", "B", "Mg", "Mg", "B", "B", "B", "B", "O", "O", "O", "O", "Ga", "Ga", "Mg", "Mg", "Mg", "O", "O", "O", "O", "O", "O", "O", "O", "Ga", "Ga", "Ga", "Ga", "Ga", "Ga", "O", "O", "O", "O", "O", "O", "Ga", "Ga", "Ga", "Ga", "Ga", "Ga", "O", "O", "O", "O", "O", "O", "O", "O", "O", "O", "O", "O", "Ga", "Ga", "Ga", "Ga", "Ga", "Ga", "O", "O", "O", "O", "O", "O", "Ga", "Ga", "Ga", "Ga", "Ga", "Ga", "O", "O", "O", "O", "O", "O", "O", "O", "O", "O", "O", "O", "Ga", "Ga", "Ga", "Ga", "Ga", "Ga", "O", "O", "O", "O", "O", "O", "Ga", "Ga", "Ga", "Ga", "Ga", "Ga", "O", "O", "O", "O", "O", "O", "O", "O", "O", "O", "O", "O", "Ga", "Ga", "Ga", "Ga", "Ga", "Ga", "O", "O", "O", "O", "O", "O", "Ga", "Ga", "Ga", "Ga", "Ga", "O", "O", "Ga", "O", "O", "O", "O", "Mg", "O", "O", "Ga", "Mg", "O", "O", "O", "B", "Ga", "B", "B", "O", "Mg", "Mg", "Ga", "B", "B", "B", "B", "B", "B", "B", "B", "Mg", "Mg", "Mg", "Mg", "B", "B", "B", "B", "B", "B", "B", "B", "Mg", "Mg", "Mg", "Mg", "B", "B", "B", "B", "B", "B", "B", "B", "Mg", "Mg", "Mg", "Mg", "B", "B", "B", "B"], "cartesian_positions_angstrom": [[-1.232, 9.217, -17.692], [0.245, 3.404, -17.724], [-0.475, 6.313, -17.69], [-5.079, 6.307, -17.679], [-2.075, 2.541, -17.481], [1.736, 5.418, -17.382], [-2.853, 5.522, -17.356], [-3.617, 8.4, -17.138], [0.168, 1.841, -17.021], [-0.61, 4.7, -17.026], [-2.149, 10.502, -16.978], [-1.284, 7.655, -16.932], [-0.804, 1.489, -15.489], [-1.66, 4.481, -15.52], [-3.026, 10.217, -15.448], [-2.118, 7.42, -15.366], [-0.036, 6.226, -15.335], [-3.823, 3.651, -15.287], [-1.34, 2.938, -15.239], [-2.376, 5.839, -14.803], [2.713, 5.863, -14.776], [-2.898, 8.763, -14.628], [-2.847, 5.835, -13.368], [-0.185, 0.176, -13.282], [0.113, 5.983, -13.273], [-3.275, 8.597, -13.164], [-1.441, 7.382, -13.203], [-1.46, 1.63, -13.156], [1.546, 4.38, -13.099], [-1.45, 4.424, -13.064], [-4.519, 6.996, -13.038], [-2.969, 2.874, -12.868], [-0.002, 2.97, -12.764], [-1.578, 7.413, -11.166], [-1.51, 1.605, -11.044], [-4.501, 7.376, -11.018], [1.579, 4.256, -11.009], [-1.527, 4.302, -10.998], [-1.558, 10.024, -10.923], [-3.058, 3.029, -10.906], [0.026, 2.922, -10.853], [-3.03, 8.768, -10.81], [-1.525, 5.883, -10.041], [1.526, 5.852, -10.03], [-4.555, 5.81, -9.99], [-0.004, 5.882, -9.023], [-3.022, 5.879, -8.99], [-0.008, 0.077, -8.985], [-3.04, 2.883, -8.966], [0.013, 2.914, -8.944], [-3.037, 8.688, -8.903], [-1.522, 2.924, -7.9], [-1.502, 8.734, -7.874], [1.517, 2.924, -7.857], [-0.001, 5.751, -7.053], [-3.029, 5.745, -7.042], [-3.04, 11.556, -7.04], [-1.514, 4.531, -7.014], [-4.551, 4.54, -7.011], [1.515, 4.542, -7.004], [1.518, 7.158, -6.895], [-1.511, 7.152, -6.886], [-4.56, 7.15, -6.88], [-3.035, 5.963, -5.054], [-0.002, 0.155, -5.053], [0.001, 5.963, -5.054], [-3.038, 8.578, -4.931], [0.0, 2.77, -4.931], [0.0, 8.578, -4.931], [-1.519, 7.369, -4.864], [-4.557, 7.369, -4.864], [-1.519, 1.561, -4.864], [-3.038, 4.38, -4.054], [-3.038, 10.188, -4.054], [0.0, 4.38, -4.054], [-1.519, 4.423, -3.02], [-4.557, 4.423, -3.02], [1.519, 4.423, -3.02], [-1.519, 7.234, -2.931], [-4.557, 7.234, -2.931], [1.519, 7.234, -2.931], [0.0, 7.276, -1.897], [-3.038, 7.276, -1.897], [0.0, 1.469, -1.897], [-1.519, 4.288, -1.087], [-1.519, 10.096, -1.087], [1.519, 4.288, -1.087], [0.0, 3.079, -1.02], [-3.038, 3.079, -1.02], [-3.038, 8.886, -1.02], [0.0, 5.69, -0.913], [-3.038, 5.69, -0.913], [-3.038, 11.498, -0.913], [-1.519, 4.504, 0.913], [-4.557, 4.504, 0.913], [1.519, 4.504, 0.913], [-1.519, 7.116, 1.02], [-4.557, 7.116, 1.02], [1.519, 7.116, 1.02], [0.0, 5.907, 1.087], [-3.038, 5.907, 1.087], [0.0, 0.099, 1.087], [-1.519, 2.918, 1.897], [-1.519, 8.726, 1.897], [1.519, 2.918, 1.897], [0.0, 2.961, 2.931], [-3.038, 2.961, 2.931], [-3.038, 8.769, 2.931], [0.0, 5.772, 3.02], [-3.038, 5.772, 3.02], [-3.038, 11.58, 3.02], [1.519, 5.814, 4.054], [-1.519, 5.814, 4.054], [-4.557, 5.814, 4.054], [0.0, 2.826, 4.864], [0.0, 8.634, 4.864], [-3.038, 8.634, 4.864], [-4.557, 7.424, 4.931], [-1.519, 1.616, 4.931], [-1.519, 7.424, 4.931], [1.517, 4.228, 5.047], [-1.515, 4.227, 5.037], [-1.524, 10.039, 5.044], [-3.048, 8.871, 6.875], [-3.029, 3.051, 6.873], [-0.001, 3.043, 6.904], [0.014, 5.67, 6.955], [-3.042, 5.671, 6.949], [-3.054, 11.501, 7.001], [-1.51, 4.463, 7.011], [-4.572, 4.481, 7.017], [1.52, 4.46, 7.056], [-3.054, 7.277, 7.834], [0.025, 7.271, 7.849], [-0.028, 1.475, 7.943], [-1.517, 7.267, 8.863], [-4.54, 7.29, 8.927], [-1.529, 10.158, 8.94], [-1.505, 4.389, 8.939], [1.477, 7.268, 8.997], [1.525, 4.397, 9.032], [-3.033, 4.419, 9.912], [-3.009, 10.19, 10.035], [-0.022, 4.413, 10.027], [-1.552, 7.276, 10.751], [-4.534, 7.428, 10.871], [-0.053, 2.798, 10.884], [-2.952, 8.567, 10.939], [-1.532, 1.56, 10.993], [-0.06, 8.678, 11.023], [-5.962, 5.937, 11.065], [-3.039, 5.893, 11.079], [-0.135, 5.959, 11.131], [-3.436, 4.159, 12.706], [-4.654, 7.554, 12.8], [1.624, 6.86, 12.9], [-5.746, 5.977, 13.129], [-0.064, 5.359, 13.207], [-1.698, 4.209, 13.582], [-0.647, 8.26, 13.683], [1.335, 3.991, 13.674], [-4.393, 8.494, 13.764], [-1.797, 2.343, 14.222], [-1.21, 8.318, 15.005], [-5.13, 5.42, 15.037], [-0.219, 5.786, 15.277], [-2.151, 4.769, 15.441], [1.748, 4.805, 15.452], [-3.372, 7.73, 15.494], [-1.942, 9.686, 15.707], [0.238, 0.931, 15.795], [-1.098, 6.837, 15.809], [-0.933, 2.179, 16.165], [-2.957, 9.354, 17.126], [-2.146, 6.438, 17.13], [2.338, 6.425, 17.215], [-1.385, 3.431, 17.242], [-4.492, 5.632, 17.479], [-0.708, 8.59, 17.485], [0.023, 5.677, 17.586], [0.85, 2.761, 17.632], [-2.242, 4.791, 17.808], [2.15, 4.788, 17.81], [-3.074, 7.717, 17.809], [-1.555, 1.891, 17.912], [-4.1, 7.402, 19.262], [1.211, 4.52, 19.3], [0.406, 7.39, 19.278], [-3.323, 4.494, 19.254], [-1.114, 3.728, 19.674], [-1.891, 6.613, 19.647], [-2.648, 9.526, 19.619], [-0.346, 0.823, 19.668], [1.112, 2.923, 20.022], [0.335, 5.81, 20.009], [-0.434, 8.714, 19.968], [-4.226, 5.803, 19.946], [0.088, 2.616, 21.412], [-0.667, 5.516, 21.437], [-1.443, 8.406, 21.379], [-5.237, 5.496, 21.372], [-3.027, 4.692, 21.726], [-3.78, 7.616, 21.744], [1.529, 4.708, 21.786], [0.772, 7.592, 21.757], [-0.822, 3.927, 22.164], [-1.578, 6.795, 22.128], [-2.332, 9.704, 22.11], [-0.053, 1.008, 22.115]]}}, {"contact_face": "(10-11)", "contact_strains_percent": [3.2, -5.1], "area_angstrom2": 52.9, "formula": "B47Ga44Mg26O70", "electron_barrier_eV": 0.49, "hole_barrier_eV": 3.7, "interface_energy_J_per_m2": -0.66, "rough_electron_barriers_at_the_semiconductors_upper_and_lower_faces_from_the_field_in_its_middle_eV": [0.32, 0.65], "k_mesh": [4, 4, 1], "largest_force_eV_per_angstrom": 0.096, "relaxation_settled": true, "thickest_mixed_layer_angstrom": 0.5, "contact_atoms": 73, "contact_atoms_over_3.6_angstrom_from_the_semiconductors": 48, "structure_from_the_learned_potential": {"lattice_angstrom": [[3.038, 5.808, 0.0], [-6.077, 5.808, 0.0], [-2.261, 0.589, 36.388]], "species": ["B", "B", "B", "B", "Mg", "Mg", "Mg", "Mg", "B", "B", "B", "B", "B", "B", "B", "B", "Mg", "Mg", "Mg", "B", "B", "B", "O", "O", "O", "O", "O", "Ga", "Mg", "Mg", "Ga", "Ga", "Ga", "O", "O", "O", "O", "O", "O", "Ga", "Ga", "Ga", "Ga", "Ga", "Ga", "O", "O", "O", "O", "O", "O", "O", "O", "O", "O", "O", "O", "Ga", "Ga", "Ga", "Ga", "Ga", "Ga", "O", "O", "O", "O", "O", "O", "Ga", "Ga", "Ga", "Ga", "Ga", "Ga", "O", "O", "O", "O", "O", "O", "O", "O", "O", "O", "O", "O", "Ga", "Ga", "Ga", "Ga", "Ga", "Ga", "O", "O", "O", "O", "O", "O", "Ga", "Ga", "Ga", "Ga", "Ga", "Ga", "O", "O", "O", "O", "O", "O", "O", "O", "O", "O", "O", "O", "Ga", "Ga", "Ga", "Ga", "Ga", "Ga", "O", "O", "O", "O", "O", "O", "Ga", "Ga", "Ga", "Mg", "Mg", "Ga", "O", "O", "O", "O", "O", "B", "B", "B", "Mg", "B", "Mg", "Mg", "B", "B", "B", "B", "B", "B", "B", "B", "Mg", "Mg", "Mg", "Mg", "B", "B", "B", "B", "B", "B", "B", "B", "Mg", "Mg", "Mg", "Mg", "B", "B", "B", "B", "B", "B", "B", "B", "Mg", "Mg", "Mg", "Mg", "B", "B", "B", "B"], "cartesian_positions_angstrom": [[-2.572, 9.812, -15.391], [-1.113, 3.943, -15.365], [-0.296, 1.046, -15.352], [-1.791, 6.949, -15.351], [-3.225, 4.888, -15.166], [0.525, 7.681, -15.066], [1.299, 4.713, -15.032], [-4.03, 7.69, -14.92], [-1.693, 8.575, -14.739], [-0.92, 5.594, -14.645], [-0.238, 2.642, -14.631], [-5.478, 5.53, -14.636], [-1.881, 9.811, -13.562], [0.166, 5.738, -13.379], [0.726, 2.872, -13.219], [-4.588, 5.7, -13.128], [-1.545, 7.238, -12.952], [-1.41, 4.088, -12.945], [-0.873, 0.954, -12.912], [0.909, 4.484, -12.538], [-4.675, 7.296, -12.473], [-4.364, 4.359, -11.966], [1.529, 4.472, -11.206], [-1.53, 1.654, -11.097], [-1.537, 7.37, -11.027], [-4.48, 7.406, -11.038], [-1.484, 4.263, -10.988], [-3.048, 2.971, -10.848], [-3.038, 8.781, -10.799], [0.037, 2.942, -10.706], [-4.542, 5.639, -10.226], [-1.544, 5.826, -9.991], [1.514, 5.955, -9.996], [-6.022, 5.854, -9.095], [-3.11, 5.826, -9.052], [0.0, 5.856, -9.002], [-3.047, 2.908, -8.944], [-3.041, 8.767, -8.867], [0.022, 2.912, -8.799], [-1.526, 8.749, -7.842], [-1.521, 2.947, -7.832], [1.542, 2.938, -7.795], [-6.06, 5.762, -7.061], [-3.055, 5.767, -7.055], [0.001, 5.751, -7.025], [-1.541, 4.569, -7.01], [-4.552, 4.548, -6.983], [1.538, 4.575, -6.982], [-1.516, 7.152, -6.911], [1.509, 7.151, -6.909], [-4.549, 7.137, -6.878], [-3.029, 5.964, -5.063], [-0.002, 0.159, -5.065], [-0.004, 5.964, -5.061], [-3.038, 8.578, -4.931], [0.0, 2.77, -4.931], [0.0, 8.578, -4.931], [-1.519, 7.369, -4.864], [-4.557, 7.369, -4.864], [-1.519, 1.561, -4.864], [-3.038, 4.38, -4.054], [-3.038, 10.188, -4.054], [0.0, 4.38, -4.054], [-1.519, 4.423, -3.02], [-4.557, 4.423, -3.02], [1.519, 4.423, -3.02], [-1.519, 7.234, -2.931], [-4.557, 7.234, -2.931], [1.519, 7.234, -2.931], [0.0, 7.276, -1.897], [-3.038, 7.276, -1.897], [0.0, 1.469, -1.897], [-1.519, 4.288, -1.087], [-1.519, 10.096, -1.087], [1.519, 4.288, -1.087], [0.0, 3.079, -1.02], [-3.038, 3.079, -1.02], [-3.038, 8.886, -1.02], [0.0, 5.69, -0.913], [-3.038, 5.69, -0.913], [-3.038, 11.498, -0.913], [-1.519, 4.504, 0.913], [-4.557, 4.504, 0.913], [1.519, 4.504, 0.913], [-1.519, 7.116, 1.02], [-4.557, 7.116, 1.02], [1.519, 7.116, 1.02], [0.0, 5.907, 1.087], [-3.038, 5.907, 1.087], [0.0, 0.099, 1.087], [-1.519, 2.918, 1.897], [-1.519, 8.726, 1.897], [1.519, 2.918, 1.897], [0.0, 2.961, 2.931], [-3.038, 2.961, 2.931], [-3.038, 8.769, 2.931], [0.0, 5.772, 3.02], [-3.038, 5.772, 3.02], [-3.038, 11.58, 3.02], [1.519, 5.814, 4.054], [-1.519, 5.814, 4.054], [-4.557, 5.814, 4.054], [0.0, 2.826, 4.864], [0.0, 8.634, 4.864], [-3.038, 8.634, 4.864], [-4.557, 7.424, 4.931], [-1.519, 1.616, 4.931], [-1.519, 7.424, 4.931], [1.529, 4.229, 5.063], [-1.521, 4.234, 5.071], [-1.526, 10.037, 5.068], [-3.02, 3.055, 6.895], [0.015, 3.037, 6.893], [-3.075, 8.855, 6.918], [0.007, 5.65, 6.936], [-3.034, 11.429, 7.038], [-3.05, 5.628, 7.037], [-4.555, 4.418, 7.025], [1.494, 4.442, 7.051], [-1.497, 4.441, 7.062], [0.014, 7.249, 7.821], [-0.01, 1.451, 7.833], [-3.046, 7.256, 7.84], [-1.518, 7.322, 8.816], [1.533, 7.257, 8.869], [-4.586, 7.288, 8.974], [-1.512, 10.162, 9.002], [-1.414, 4.378, 9.049], [1.422, 4.321, 9.076], [-3.061, 10.083, 9.929], [-2.991, 4.426, 9.969], [-0.023, 4.064, 10.274], [-1.457, 7.369, 10.733], [1.487, 7.172, 10.796], [-4.509, 7.329, 10.858], [-2.907, 2.888, 10.969], [-3.062, 5.991, 11.014], [-3.081, 8.635, 11.113], [-0.081, 5.879, 11.133], [-3.115, 11.508, 11.155], [0.005, 2.906, 12.22], [-0.437, 5.785, 12.51], [-5.529, 5.691, 12.497], [-2.488, 3.293, 12.856], [-1.736, 8.562, 12.893], [-3.962, 9.361, 12.951], [-3.17, 6.245, 13.016], [0.735, 1.481, 13.022], [-0.114, 4.298, 13.209], [-1.734, 10.146, 13.259], [-0.97, 7.21, 13.289], [-4.461, 7.553, 14.584], [-3.708, 4.624, 14.663], [0.79, 4.594, 14.687], [0.079, 7.507, 14.698], [-0.62, 2.485, 14.941], [-2.951, 11.252, 15.007], [-1.375, 5.385, 15.072], [-2.179, 8.274, 15.146], [-3.624, 6.222, 15.364], [-2.838, 3.301, 15.371], [1.69, 3.3, 15.374], [0.919, 6.194, 15.386], [1.957, 6.532, 16.77], [-3.362, 9.441, 16.786], [-2.61, 6.524, 16.793], [-1.819, 3.618, 16.783], [-4.04, 4.438, 17.127], [-0.241, 7.335, 17.156], [0.513, 4.432, 17.146], [-4.813, 7.347, 17.12], [-3.216, 11.049, 17.48], [-2.466, 8.13, 17.503], [-1.709, 5.223, 17.495], [-0.938, 2.329, 17.486], [-5.211, 5.572, 18.871], [-1.43, 8.45, 18.894], [-0.69, 5.55, 18.909], [0.084, 2.659, 18.913], [-2.141, 3.433, 19.257], [1.672, 6.376, 19.234], [-3.65, 9.272, 19.223], [-2.896, 6.354, 19.235], [-4.342, 4.253, 19.584], [-0.533, 7.142, 19.61], [0.184, 4.247, 19.607], [-5.08, 7.201, 19.604]]}, "structure_relaxed_in_r2scan": {"lattice_angstrom": [[3.038, 5.808, 0.0], [-6.077, 5.808, 0.0], [-2.259, 0.531, 36.439]], "species": ["B", "B", "B", "B", "Mg", "Mg", "Mg", "Mg", "B", "B", "B", "B", "B", "B", "B", "B", "Mg", "Mg", "Mg", "B", "B", "B", "O", "O", "O", "O", "O", "Ga", "Mg", "Mg", "Ga", "Ga", "Ga", "O", "O", "O", "O", "O", "O", "Ga", "Ga", "Ga", "Ga", "Ga", "Ga", "O", "O", "O", "O", "O", "O", "O", "O", "O", "O", "O", "O", "Ga", "Ga", "Ga", "Ga", "Ga", "Ga", "O", "O", "O", "O", "O", "O", "Ga", "Ga", "Ga", "Ga", "Ga", "Ga", "O", "O", "O", "O", "O", "O", "O", "O", "O", "O", "O", "O", "Ga", "Ga", "Ga", "Ga", "Ga", "Ga", "O", "O", "O", "O", "O", "O", "Ga", "Ga", "Ga", "Ga", "Ga", "Ga", "O", "O", "O", "O", "O", "O", "O", "O", "O", "O", "O", "O", "Ga", "Ga", "Ga", "Ga", "Ga", "Ga", "O", "O", "O", "O", "O", "O", "Ga", "Ga", "Ga", "Mg", "Mg", "Ga", "O", "O", "O", "O", "O", "B", "B", "B", "Mg", "B", "Mg", "Mg", "B", "B", "B", "B", "B", "B", "B", "B", "Mg", "Mg", "Mg", "Mg", "B", "B", "B", "B", "B", "B", "B", "B", "Mg", "Mg", "Mg", "Mg", "B", "B", "B", "B", "B", "B", "B", "B", "Mg", "Mg", "Mg", "Mg", "B", "B", "B", "B"], "cartesian_positions_angstrom": [[-2.614, 9.79, -15.387], [-1.126, 3.942, -15.34], [-0.307, 1.042, -15.354], [-1.795, 6.932, -15.365], [-3.212, 4.917, -15.178], [0.532, 7.713, -15.09], [1.288, 4.744, -15.06], [-4.023, 7.706, -14.916], [-1.667, 8.578, -14.794], [-0.919, 5.602, -14.636], [-0.231, 2.666, -14.636], [-5.497, 5.532, -14.63], [-1.897, 9.824, -13.646], [0.18, 5.732, -13.362], [0.699, 2.867, -13.198], [-4.581, 5.697, -13.128], [-1.408, 7.361, -12.935], [-1.469, 4.11, -12.908], [-0.885, 0.978, -12.901], [0.884, 4.454, -12.506], [-4.684, 7.288, -12.458], [-4.345, 4.337, -11.995], [1.513, 4.449, -11.169], [-1.506, 1.626, -11.043], [-1.542, 7.368, -10.991], [-4.48, 7.392, -11.022], [-1.465, 4.253, -10.923], [-3.023, 2.951, -10.849], [-3.041, 8.781, -10.797], [0.044, 2.92, -10.682], [-4.55, 5.624, -10.21], [-1.548, 5.829, -9.972], [1.515, 5.928, -9.972], [-6.035, 5.844, -9.033], [-3.105, 5.824, -9.004], [-0.001, 5.866, -8.962], [-3.048, 2.915, -8.922], [-3.041, 8.768, -8.848], [0.03, 2.913, -8.771], [-1.523, 8.748, -7.84], [-1.524, 2.948, -7.835], [1.548, 2.939, -7.78], [-6.059, 5.754, -7.062], [-3.054, 5.754, -7.055], [0.001, 5.746, -7.021], [-1.538, 4.556, -6.964], [-4.552, 4.534, -6.936], [1.535, 4.566, -6.93], [-1.516, 7.153, -6.876], [1.507, 7.156, -6.874], [-4.547, 7.136, -6.846], [-3.03, 5.97, -5.03], [-0.002, 0.166, -5.033], [-0.005, 5.971, -5.03], [-3.038, 8.578, -4.931], [0.0, 2.77, -4.931], [0.0, 8.578, -4.931], [-1.519, 7.369, -4.864], [-4.557, 7.369, -4.864], [-1.519, 1.561, -4.864], [-3.038, 4.38, -4.054], [-3.038, 10.188, -4.054], [0.0, 4.38, -4.054], [-1.519, 4.423, -3.02], [-4.557, 4.423, -3.02], [1.519, 4.423, -3.02], [-1.519, 7.234, -2.931], [-4.557, 7.234, -2.931], [1.519, 7.234, -2.931], [0.0, 7.276, -1.897], [-3.038, 7.276, -1.897], [0.0, 1.469, -1.897], [-1.519, 4.288, -1.087], [-1.519, 10.096, -1.087], [1.519, 4.288, -1.087], [0.0, 3.079, -1.02], [-3.038, 3.079, -1.02], [-3.038, 8.886, -1.02], [0.0, 5.69, -0.913], [-3.038, 5.69, -0.913], [-3.038, 11.498, -0.913], [-1.519, 4.504, 0.913], [-4.557, 4.504, 0.913], [1.519, 4.504, 0.913], [-1.519, 7.116, 1.02], [-4.557, 7.116, 1.02], [1.519, 7.116, 1.02], [0.0, 5.907, 1.087], [-3.038, 5.907, 1.087], [0.0, 0.099, 1.087], [-1.519, 2.918, 1.897], [-1.519, 8.726, 1.897], [1.519, 2.918, 1.897], [0.0, 2.961, 2.931], [-3.038, 2.961, 2.931], [-3.038, 8.769, 2.931], [0.0, 5.772, 3.02], [-3.038, 5.772, 3.02], [-3.038, 11.58, 3.02], [1.519, 5.814, 4.054], [-1.519, 5.814, 4.054], [-4.557, 5.814, 4.054], [0.0, 2.826, 4.864], [0.0, 8.634, 4.864], [-3.038, 8.634, 4.864], [-4.557, 7.424, 4.931], [-1.519, 1.616, 4.931], [-1.519, 7.424, 4.931], [1.526, 4.223, 5.032], [-1.523, 4.228, 5.038], [-1.525, 10.031, 5.037], [-3.026, 3.058, 6.863], [0.011, 3.037, 6.857], [-3.069, 8.851, 6.882], [0.005, 5.658, 6.895], [-3.033, 11.439, 6.974], [-3.051, 5.644, 6.988], [-4.554, 4.426, 7.026], [1.496, 4.448, 7.049], [-1.501, 4.452, 7.058], [0.008, 7.248, 7.809], [-0.012, 1.446, 7.816], [-3.055, 7.256, 7.846], [-1.518, 7.331, 8.797], [1.529, 7.248, 8.835], [-4.598, 7.281, 8.94], [-1.517, 10.182, 8.977], [-1.428, 4.379, 8.998], [1.43, 4.326, 9.012], [-3.071, 10.097, 9.914], [-2.991, 4.438, 9.96], [-0.024, 4.088, 10.24], [-1.458, 7.41, 10.726], [1.483, 7.172, 10.775], [-4.519, 7.325, 10.851], [-2.886, 2.89, 10.928], [-3.032, 6.004, 10.979], [-3.108, 8.637, 11.037], [-0.099, 5.894, 11.092], [-3.176, 11.497, 11.145], [0.006, 2.921, 12.149], [-0.435, 5.791, 12.481], [-5.524, 5.72, 12.458], [-2.472, 3.303, 12.833], [-1.687, 8.596, 12.954], [-3.946, 9.356, 12.901], [-3.184, 6.251, 12.995], [0.746, 1.502, 12.991], [-0.106, 4.302, 13.176], [-1.744, 10.18, 13.242], [-0.95, 7.227, 13.259], [-4.448, 7.57, 14.584], [-3.712, 4.624, 14.653], [0.787, 4.599, 14.668], [0.079, 7.523, 14.686], [-0.611, 2.472, 14.969], [-2.931, 11.244, 15.018], [-1.377, 5.352, 15.068], [-2.178, 8.255, 15.177], [-3.608, 6.231, 15.359], [-2.818, 3.316, 15.363], [1.731, 3.317, 15.353], [0.928, 6.205, 15.386], [1.956, 6.537, 16.76], [-3.35, 9.453, 16.776], [-2.597, 6.522, 16.789], [-1.818, 3.612, 16.771], [-4.028, 4.425, 17.147], [-0.236, 7.314, 17.179], [0.517, 4.407, 17.168], [-4.803, 7.312, 17.143], [-3.213, 11.029, 17.514], [-2.44, 8.123, 17.526], [-1.686, 5.214, 17.518], [-0.915, 2.323, 17.507], [-5.241, 5.533, 18.908], [-1.426, 8.42, 18.919], [-0.702, 5.509, 18.926], [0.084, 2.62, 18.925], [-2.143, 3.406, 19.288], [1.683, 6.362, 19.264], [-3.653, 9.25, 19.243], [-2.896, 6.34, 19.26], [-4.347, 4.225, 19.632], [-0.536, 7.1, 19.662], [0.156, 4.196, 19.659], [-5.099, 7.153, 19.66]]}}], "notes_on_the_results": {"notes": ["in cells 1, 2 and 3 one or more of the contact's atoms have at least four O neighbours, as in their oxide, which the mixed layer's thickness can miss; the barrier is that of this reacted interface", "in cells 1 and 2 the two interfaces together hold much more O than the semiconductor's formula gives, as the search could add and remove atoms; a real contact with less O to draw on could have another barrier", "at electron barriers under 0.31 eV the Fermi level is inside r²SCAN's own conduction band, whose electrons may hold the barrier up", "in 2 of its 3 cells the two crystals have mixed, so the interface isn't abrupt: the barrier there is that of the mixed layer found, and not of the contact's own crystal and face, and the interface energy includes the heat of that reaction, as far as this thin cell and short search let it go", "the search could add or remove atoms at the chemical potentials given, as if from a reservoir, and the interface energy includes what that gained; had the two crystals been their only source, with pure elements left over, the same cells would give 0.42 J/m², or less if those elements reacted in turn", "the valence edge is the highest level on the k-mesh, without spin–orbit coupling, so the gap and the hole barrier may be a little over this method's converged values"]}, "run_times": ["structure search with the learned potential PET-MAD, 3 runs (187 to 209 atoms): 746 to 798 s each on 16 vCPUs (AMD EPYC).", "r²SCAN relaxation, 3 runs (187 to 209 atoms): 158 to 278 s each on 16 vCPUs (AMD EPYC, Intel Xeon).", "r²SCAN single point (206 atoms): 1,383 s on 16 vCPUs (Intel Xeon).", "r²SCAN single point, 2 runs (187 to 209 atoms): 144 to 177 s each on 16 vCPUs (AMD EPYC, Intel Xeon)."]}